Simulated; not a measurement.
{"title": "Selective deposition: the packing of a layer of Si(nPr)Cl₃ [trichloro(propyl)silane] on bare Ru(0001)", "series": [{"series": "Selective deposition: a layer of Si(nPr)Cl₃ [trichloro(propyl)silane] on each surface", "what_changes": "the surface"}, {"series": "Selective deposition: a layer of each inhibitor on bare Ru(0001)", "what_changes": "the inhibitor"}], "layer": "a layer of SiC₃H₇Cl and Cl from Si(nPr)Cl₃, held by Si–Ru and Cl–Ru bonds", "equation": "Si(nPr)Cl₃ → SiC₃H₇Cl* + 2 Cl*", "notation": "A star marks what is bound to the surface. The bonds to the face that are named or listed are only those of each molecule's largest fragment.", "method": {"slab": "The slab was cut from the bulk crystal, with 4 atomic layers. The lowest 2 are held at the bulk's places. Its pattern was then repeated in a wider cell. For this record DFT relaxed all but the 50 held atoms of the slab's 100 (Ru₁₀₀), in a periodic cell of 13.49 by 13.49 Å at 120° (1.57 nm²) that is 25 Å high.", "dft": "Plane-wave PAW DFT, with a cutoff of 510 eV (around which the plane waves fade out), a 2×2 mesh of k-points shifted from Γ by 0.5 and 0.5 of a step, Gaussian smearing of 0.2 eV and a dipole correction. Each gas is one molecule in a box, at the same cutoff. Structures were converged on r²SCAN+rVV10's own forces, nearly always to 0.04 eV/Å, and to 0.1 unless a doubt says otherwise, by our optimiser, in which a learned potential only chooses the next point. Each energy is then a single point with a search for lower electronic states, magnetic ones included. The values in optB88-vdW, rev-vdW-DF2 and RPBE are such single points on r²SCAN+rVV10's structures, and not those methods' own minima or saddles. RPBE has no dispersion term, so can put a state that dispersion binds, as it does a large adsorbed molecule, far too high.", "form": "Its form is the product of a first reaction on the clean face: scission of its Si–Cl bond, in whose relaxed product other bonds changed too (Si–Cl parted). Our rule on r²SCAN+rVV10's rates picked it as the likeliest to last, of the forms that were calculated.", "search": "Molecules were added one at a time, from 309 starts in all, which the potential PET-MAD (PET-MAD-S 1.6, learned from r²SCAN without spin), with D3(BJ) added, relaxed and ranked. The molecules could change their sites, and evenly spaced starts were tried too. The best were also annealed from 450 K with a second learned potential. At each listed coverage DFT took a few steps from the best few of each search, and relaxed the lowest. A lower packing may exist."}, "known_errors": ["This method's transition states missed our check against measurements: r²SCAN+rVV10 put 18 of 19, mostly of small molecules on silicon and metals, lower against the gas than experiments do, and was off by 0.38 eV on average (76% of their mean size, or 3.7 decades in a rate at 250 °C), and rev-vdW-DF2 by 0.30 eV (59%). A second check judged r²SCAN+rVV10's mean errors by pass marks that we fixed beforehand. Its measurements are mostly of small molecules, and its desorptions mostly of weakly bound ones, near 200 K. The 55 free-energy barriers to desorption from metals were 22% off, mostly too high, which passes, but is no better than guessing one value for all (rev-vdW-DF2 was 30% off, mostly too low, and misses). Without Au and Ag r²SCAN+rVV10's error is 32%, which would miss. The 31 on bare oxides and graphite were 18% off, which passes (rev-vdW-DF2 was 29% off, and misses). The 20 prefactors of desorption were 1.5 decades off, mostly too high, which only just passes, but is no better than guessing one value for all. The 16 free-energy barriers to a first reaction on metals were 26% off, mostly too low, which misses (rev-vdW-DF2 was 26% off, mostly too low, and misses). The 14 free-energy barriers to a layer's decomposition on metals were 51% off, mostly too high, which misses, and is no better than guessing one value for all (rev-vdW-DF2 was 50% off, and misses). The worst was four times too high, in a perfect layer that left its fragments no free site, and 3 more layers gave no value. The 10 chances that a precursor reacts at a collision were 4.2 decades off, too high in 8, which misses, and is no better than guessing one value for all (rev-vdW-DF2 was 4.0 decades off, too high in 8, and misses). About half of those references are our estimates from the dose that saturates a face, whereas the calculation is for its best site. The 12 chances that H₂ or CH₄ reacts at a collision with a metal were 1.6 decades off, too high in 12, which passes (rev-vdW-DF2 was 1.0 decades off, too high in 10, and passes). The 43 full layers' densities were 27% off, which misses. On metals the outcome was right for 42 of 43 molecules that react on heating, and 18 of 27 that leave whole, which misses. Another 5 of its slowest cases hadn't ended. No rate was checked for a precursor of Mo, Ru or Hf, on a native oxide, or for any precursor on a layer.", "Of 30 random early layers that were searched again, twice as hard and from another seed, 28 (nine on conductors) were compared in r²SCAN+rVV10, as the other two had since been given another form. The full layer's count changed in 10 (36%), by one molecule in seven and by two in three, so its density is rough. At the same coverage the mean energy of adding moved by 0.05 eV on average (4% of its mean size), either way. The first molecule's moved by over 0.1 eV in five, and by 0.69 eV (32%) at most.", "Every molecule takes one form, that of the first on the clean face, and counts only if it lies about as close to the face as that. Later reactions, such as further bonds to the face or cross-links, are left out, as are the barriers to adding each molecule. The cell holds a whole number of molecules, so the density comes in steps of 0.63 per nm². A real layer has disorder and gaps that so small a cell can't show.", "Energies are electronic ones, extrapolated to no smearing, with no zero-point, thermal or entropy terms and no spin–orbit coupling. They hold for this slab and coverage, and the slab's size wasn't varied for this case.", "These are calculated steps on ideal slabs, and no forecast of whether or where a film grows, even where the methods agree. A rule that we built on such steps called 22 of 50 published cases of selective deposition rightly (44%), where always saying “no selectivity” gets 25."], "doubts": ["Some of these results are doubtful; see the notes after them."], "coverages": {"about": "An energy of adding is the equation's, for each molecule that was added since the row before, and is negative where that is favourable. Heights are those of each molecule's top atom above the clean face's four highest heavy atoms. The hidden share and the widest opening (a circle's diameter) are of the molecules' van der Waals spheres, seen from straight above. The spacing is the mean distance to the nearest molecule's foot. Charges are Bader's, for each molecule's largest fragment. All but the energies are r²SCAN+rVV10's.", "in_order": [{"molecules": 0, "per_nm2": 0.0, "dipole_e_Å": 0.04, "work_function_eV": 5.14}, {"molecules": 1, "per_nm2": 0.6, "energy_of_adding_eV": {"r²SCAN+rVV10": -4.3, "rev-vdW-DF2": -3.79, "optB88-vdW": -3.65, "RPBE": -1.66}, "bonds_to_the_face": {"Si–Ru": {"for_each_molecule": 2.0, "mean_Å": 2.35}, "Cl–Ru": {"for_each_molecule": 1.0, "mean_Å": 2.51}}, "heights_Å": [4.3], "spacing_Å": 13.5, "hidden_share": 0.35, "widest_opening_Å": 7.1, "charge_e": 0.28, "dipole_e_Å": 0.41, "work_function_eV": 4.69}, {"molecules": 2, "per_nm2": 1.3, "is": "the full layer", "bonds_to_the_face": {"Si–Ru": {"for_each_molecule": 2.0, "mean_Å": 2.35}, "Cl–Ru": {"for_each_molecule": 1.0, "mean_Å": 2.51}}, "heights_Å": [4.4, 6.3], "spacing_Å": 7.0, "hidden_share": 0.64, "widest_opening_Å": 4.7, "charge_e": 0.27, "dipole_e_Å": 0.55, "work_function_eV": 4.51}, {"molecules": 3, "per_nm2": 1.9, "is": "one more than the full layer", "bonds_to_the_face": {"Si–Ru": {"for_each_molecule": 2.0, "mean_Å": 2.36}, "Cl–Ru": {"for_each_molecule": 1.0, "mean_Å": 2.51}}, "heights_Å": [6.3, 6.3, 7.0], "spacing_Å": 4.1, "hidden_share": 0.85, "widest_opening_Å": 1.7, "charge_e": 0.29, "dipole_e_Å": 0.5, "work_function_eV": 4.55}]}, "full_layer": {"criterion": "By our own criterion the layer is full once further molecules would each gain over 1.0 eV less than the first, on average. That includes 0.1 eV, as its first molecule lies deeper than in the separate calculation on the clean face. The rest is, roughly and within bounds of our own, how much more weakly a molecule could bind and still be taken up and stay at 200 °C.", "molecules": 2, "per_nm2": 1.3, "count_by_each_method_among_the_listed_coverages": {"r²SCAN+rVV10": 2, "rev-vdW-DF2": 3, "optB88-vdW": 3, "RPBE": 2}}, "values": [{"quantity": "the energy of adding the first molecule", "eV": {"r²SCAN+rVV10": -4.3, "rev-vdW-DF2": -3.79, "optB88-vdW": -3.65, "RPBE": -1.66}, "agreement": "The slab's 3 methods with dispersion agree on the sign, and span 0.65 eV, or 15% of r²SCAN+rVV10's value. RPBE, without dispersion, has the same sign as r²SCAN+rVV10."}, {"quantity": "the mean energy of adding a molecule, up to the full layer", "eV": {"r²SCAN+rVV10": -4.25, "rev-vdW-DF2": -3.75, "optB88-vdW": -3.62, "RPBE": -1.59}, "agreement": "The slab's 3 methods with dispersion agree on the sign, and span 0.63 eV, or 15% of r²SCAN+rVV10's value. RPBE, without dispersion, has the same sign as r²SCAN+rVV10."}], "notes": ["On a 3×3 mesh of k-points, r²SCAN+rVV10 moves the first molecule's energy by +0.05 eV (1%).", "On a 3×3 mesh of k-points, r²SCAN+rVV10 moves the full layer's mean energy by +0.03 eV (1%)."], "structure": {"about": "The full layer as r²SCAN+rVV10 relaxed it, in Å, without the hydrogens on carbon. The vacuum lies along +z.", "cell_in_the_plane": [[13.49, 0.0], [-6.74, 11.68]], "molecules": ["Si 2.67 10.37 14.19; C 0.90 7.69 15.67; C 2.39 7.96 15.61; C 2.74 9.43 15.82; Cl 2.53 12.48 14.89; Cl 12.25 2.27 14.24; Cl 1.34 -0.78 14.26", "Si -2.71 5.73 14.21; C -1.65 4.16 18.02; C -1.53 4.97 16.74; C -2.81 4.92 15.90; Cl -2.73 7.89 14.85; Cl 6.72 7.03 14.25; Cl 2.70 4.65 14.25"], "atoms_of_the_face_that_they_are_bonded_to": "Ru 12.14 0.79 12.28; Ru 9.41 0.80 12.37; Ru 1.37 0.75 12.30; Ru 10.80 3.11 12.30; Ru 2.72 3.12 12.31; Ru -0.02 3.11 12.30; Ru 9.42 5.42 12.32; Ru 6.75 5.45 12.32; Ru 4.03 5.43 12.31; Ru 1.35 5.45 12.31; Ru -1.32 5.46 12.32; Ru 8.07 7.76 12.28; Ru 5.40 7.79 12.31; Ru -2.69 7.81 12.36; Ru 6.74 10.14 12.30; Ru 4.08 10.11 12.33; Ru 1.28 10.10 12.32; Ru -4.05 10.14 12.31"}, "notes_on_the_results": {"doubts": ["A lone molecule's first product reacted further as DFT relaxed it, and the layer is of what it became. In a crowded layer that might not happen."]}, "run_times": ["search for a layer's packing with the learned potential PET-MAD and D3(BJ), 4 runs (114 to 156 atoms): 410 to 714 s each on 32 vCPUs (AMD EPYC).", "r²SCAN+rVV10 relaxation, with the learned potential PET-MAD choosing the steps, 3 runs (100 to 114 atoms): 84 to 565 s each on 16 vCPUs (AMD EPYC, Intel Xeon).", "r²SCAN+rVV10 single point, with a search for lower electronic states, 7 runs (100 to 156 atoms): 1,013 to 2,605 s each on 16 vCPUs (AMD EPYC, Intel Xeon).", "anneals by molecular dynamics, and relaxations with a learned potential, and not DFT, 4 runs (114 to 156 atoms): 55 to 77 s each on one shared H100.", "r²SCAN+rVV10 start of a relaxation, with the learned potential PET-MAD choosing the steps, 20 runs (114 to 156 atoms): 161 to 1,565 s each on 16 vCPUs (AMD EPYC, Intel Xeon).", "r²SCAN+rVV10 relaxation of a molecule in the DFT code, with the learned potential PET-MAD choosing the steps (14 atoms): 49 s on 8 vCPUs (AMD EPYC).", "r²SCAN+rVV10 single point of a molecule in the DFT code, with a search for lower electronic states (14 atoms): 61 s on 8 vCPUs (AMD EPYC).", "search for a layer's weakest molecule with the learned potential PET-MAD and D3(BJ) (128 atoms): 29 s on 16 vCPUs (Intel Xeon).", "rev-vdW-DF2 single point, with a search for lower electronic states, 5 runs (100 to 142 atoms): 384 to 3,020 s each on 16 vCPUs (AMD EPYC, Intel Xeon).", "optB88-vdW single point, with a search for lower electronic states, 5 runs (100 to 142 atoms): 578 to 1,762 s each on 16 vCPUs (AMD EPYC, Intel Xeon).", "RPBE single point, with a search for lower electronic states, 5 runs (100 to 142 atoms): 387 to 767 s each on 16 vCPUs (AMD EPYC, Intel Xeon).", "rev-vdW-DF2 single point of a molecule in the DFT code, with a search for lower electronic states (14 atoms): 22 s on 8 vCPUs (AMD EPYC).", "optB88-vdW single point of a molecule in the DFT code, with a search for lower electronic states (14 atoms): 67 s on 8 vCPUs (Intel Xeon).", "RPBE single point of a molecule in the DFT code, with a search for lower electronic states (14 atoms): 12 s on 8 vCPUs (AMD EPYC).", "r²SCAN+rVV10 single point, with a search for lower electronic states, 3 runs (100 to 128 atoms): 761 to 1,204 s each on 32 vCPUs (AMD EPYC, Intel Xeon)."]}